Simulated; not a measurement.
{"formula": "GeAsSe", "space_group": "C2/m", "property": "Raman spectrum", "method": {"name": "harmonic modes at Γ, from force constants by displacements in r²SCAN+rVV10, and Born charges and Raman tensors by perturbation theory in r²SCAN, with Placzek's formula for a powder's areas at 532 nm and 300 K, off resonance", "program": "The DFT code, with our own scripts for the modes, their symmetries and their areas", "known_error": "In our tests on 40 insulators, half of 110 measured Raman lines were met within 1.4%, and nine in ten within 7%; the line of largest area was the one that is measured strongest in 8 of 10 crystals (whose spectra we took from memory), and no efficiency was set against a measured one."}, "notes": ["Strongest means of largest area. Widths aren't calculated, and a narrow line may stand taller.", "Only a few kinds of bond are examined in naming a mode's motion, so it may also stretch others."], "caution": "Some of these results are doubtful; see the notes after them.", "values": {"lines_allowed_by_symmetry": 9, "strongest_line_cm-1": 207, "strongest_line_percent_of_area": 38, "strongest_line_efficiency_1e-9_per_cm_per_sr": 23000, "total_efficiency_1e-9_per_cm_per_sr": 61000, "lines": [{"frequency_cm-1": 45, "symmetry": "Bg", "area_percent_of_strongest": null, "kinetic_energy_and_motion": "Se 94%"}, {"frequency_cm-1": 72, "symmetry": "Bg", "area_percent_of_strongest": 14, "kinetic_energy_and_motion": "Ge 53%, As 41%"}, {"frequency_cm-1": 90, "symmetry": "Ag", "area_percent_of_strongest": 40, "kinetic_energy_and_motion": "Se 45%, Ge 43%"}, {"frequency_cm-1": 135, "symmetry": "Ag", "area_percent_of_strongest": 12, "kinetic_energy_and_motion": "As 42%, Ge 31%, Se 27%"}, {"frequency_cm-1": 207, "symmetry": "Ag", "area_percent_of_strongest": 100, "kinetic_energy_and_motion": "Se 58%, As 39%"}, {"frequency_cm-1": 239, "symmetry": "Ag", "area_percent_of_strongest": 21, "kinetic_energy_and_motion": "As 65%, Ge 21%; stretches As–As"}, {"frequency_cm-1": 244, "symmetry": "Ag", "area_percent_of_strongest": 28, "kinetic_energy_and_motion": "Se 39%, Ge 35%, As 26%; stretches Ge–Se"}, {"frequency_cm-1": 245, "symmetry": "Bg", "area_percent_of_strongest": 38, "kinetic_energy_and_motion": "As 56%, Ge 44%"}, {"frequency_cm-1": 313, "symmetry": "Ag", "area_percent_of_strongest": 11, "kinetic_energy_and_motion": "Ge 67%, Se 17%, As 16%; stretches Ge–Se"}], "optical_modes_by_where_symmetry_allows_them": {"Raman": "6Ag + 3Bg", "infrared": "2Au + 4Bu"}, "mean_electronic_permittivity": 10.56}, "structure": {"cell": {"a": 11.511, "b": 3.84, "c": 6.773, "beta": 93.78}, "sites": [["Ge", "4i", 0.0514, 0, 0.2916], ["As", "4i", 0.4003, 0, 0.9192], ["Se", "4i", 0.1454, 0, 0.6151]], "relaxed_in": "r²SCAN+rVV10", "starting_structure": "a calculated one from the Alexandria database"}, "ground_state": {"method": "r²SCAN+rVV10", "program": "dft", "energy_above_hull_meV_per_atom": 59, "magnetic_order": "none"}, "notes_on_the_results": {"notes": ["Its lines under 50 cm⁻¹ aren't counted among the strongest, in the shares or in the efficiencies. They lie close to the laser's own line, and their areas go nearly as the inverse square of an unsure frequency. As calculated, and in percent of the strongest line above 50 cm⁻¹, the area is 24 at 45 cm⁻¹.", "In the vibration at 207 cm⁻¹, with the largest move of an atom taken as 0.1 Å, the first-order changes of length include +0.05 to +0.06 Å for Ge–Se (2.38 to 2.39 Å long), −0.08 Å for As–As (2.48 Å long) and +0.06 Å for Ge–As (2.48 Å long).", "With a least direct gap of only 0.73 eV in r²SCAN+rVV10, the Raman strengths are rough, and in our test a gap of 1.2 eV gave ZnO the wrong strongest line. They grow fast as a gap narrows, so any error in the gap shows in them, and a laser of 2.33 eV that is near the real gap, or above it, gives other strengths, by resonance.", "A separate calculation of its harmonic spectrum, by frozen waves, found no imaginary mode at its own wavevectors.", "The remaining notes are on the crystal's structure and ground state.", "The crystal lies 59 meV per atom above another structure of this formula, a measured one (COD 1524563) in space group Pnna.", "At its size, the gap in r²SCAN+rVV10 is typically 20 to 40% too narrow, by our tests, and can be under half the real one."]}, "run_times": {"this_property": ["r²SCAN+rVV10 finite-difference Γ-point phonons with their ground state (6 atoms, 288 k-points): 60 s on 16 vCPUs (AMD EPYC).", "r²SCAN DFPT permittivity and Born charges with their ground state (6 atoms, 288 k-points, further k-points of its own for the field's response): 52 s on 16 vCPUs (AMD EPYC).", "r²SCAN DFPT Raman tensors and χ⁽²⁾ with their ground state (6 atoms, 144 k-points, 1,352-point k-mesh for the density and further k-points of its own for the field's response): 8.5 min on 16 vCPUs (AMD EPYC).", "Together these used 2.8 vCPU-hours."]}}